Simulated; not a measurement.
{"material": "amorphous Be₀.₉Ga₀.₁O₁.₀₅ on GaN", "family": "amorphous insulators on GaN and silicon carbide", "design": {"channel": "GaN", "host": "Be", "guest": "Ga", "share": 0.1, "nitrogen": 0}, "what": "one cell of amorphous Be₀.₉Ga₀.₁O₁.₀₅", "formula": "Be68Ga8O80", "method": "Quenched from the melt with the learned potential PET-MAD, which also gave the vibrations, and relaxed with its cell in r²SCAN (our DFT code). The gap with vibrations is from one snapshot, so its difference from the gap at rest is noisy. A gap is at Γ. It passes over one filled level for every 20 anions, and up to as many empty ones that are spread over fewer than ten atoms. The optical permittivity is from r²SCAN in VASP.", "check_against_measurements": {"summary": "Barriers for holes were compared with 18 photoemission values from three groups, mostly of simple oxides on GaN. A change of insulator within one group's values was 0.63 eV off, against 1.03 eV for predicting no change, but among the metal oxides alone it was hardly better than predicting no change. Barriers for electrons failed the same check (1.6 eV off, no better than no change), and oxynitrides, the interface's own dipole and the other properties are unchecked.", "properties": {"barrier for holes": {"bar": "missed, with an error in a change of 0.63 eV, where 0.5 was allowed and predicting no change gives 1.03", "least_change_taken_as_resolved": "0.65 eV"}}, "failed": {"barrier for electrons": "an error in a change of 1.63 eV, against a bar of 0.50 and 1.60 for predicting no change"}}, "known_limit": "Against 12 measured cases on GaN and SiC, ten of this method's conduction edges were within about 0.8 eV, as often high as low. MgO's was about 3 eV too low, and that of an oxide of Al and Ti 1.5 eV too high. So a change in the barrier for electrons between insulators was no better than predicting none.", "caveats": ["By our own rule, a cell is partly crystallised if its cations' strongest Bragg peak is over half a perfect crystal's. Glassy ones have 0.15 to 0.4 of it, and some lie between.", "The hybrid's gaps of these glasses can miss those of real films by about 2 eV either way. Silica's is 9.9 eV against a measured 8.9 (Afanas'ev and Stesmans, 2000), and MgO's barriers on GaN are 2.3 eV for holes and 0.1 for electrons, against a measured 1.2 and 2.8 (Supardan and colleagues, 2019)."], "quench_ps": 15.0, "partly_crystallised": false, "density_g_cm3": 2.823, "optical_permittivity_zz": 2.733, "gap_ev": {"r2scan": 4.725, "hse06": 5.911, "dielectric_dependent_pbe0": 7.853, "dielectric_dependent_pbe0_with_vibrations": 7.543}, "cations": {"Be": {"anions_around": 3.618, "median_bond_angstrom": 1.609}, "Ga": {"anions_around": 4.125, "median_bond_angstrom": 1.854}}, "largest_force_left_ev_angstrom": 0.023, "structure_from_learned_potential": {"lattice_angstrom": [[11.32, 0.0, 0.0], [0.0, 11.32, 0.0], [0.0, 0.0, 11.32]], "sites_fractional": [["Be", 0.7671, 0.8873, 0.3514], ["Be", 0.5181, 0.7218, 0.5953], ["O", 0.0167, 0.0928, 0.9593], ["O", 0.1788, 0.6938, 0.9489], ["O", 0.8451, 0.7694, 0.2926], ["O", 0.9376, 0.4177, 0.0396], ["Be", 0.5541, 0.9171, 0.2404], ["Be", 0.1502, 0.2382, 0.6404], ["O", 0.5143, 0.3938, 0.2916], ["Ga", 0.5666, 0.8057, 0.018], ["Be", 0.883, 0.361, 0.9193], ["Be", 0.782, 0.5792, 0.3108], ["O", 0.7458, 0.9581, 0.7083], ["Ga", 0.1715, 0.0057, 0.3218], ["Be", 0.1029, 0.1371, 0.0655], ["Be", 0.9309, 0.206, 0.4878], ["O", 0.7736, 0.0135, 0.9642], ["O", 0.2574, 0.7228, 0.1793], ["Be", 0.3441, 0.7915, 0.4169], ["O", 0.4006, 0.4373, 0.51], ["Be", 0.5643, 0.8887, 0.7698], ["O", 0.634, 0.452, 0.6012], ["O", 0.4037, 0.0536, 0.4959], ["O", 0.1516, 0.5247, 0.8031], ["O", 0.6616, 0.6268, 0.2563], ["Be", 0.8423, 0.494, 0.0993], ["O", 0.4298, 0.7207, 0.3244], ["Be", 0.7361, 0.907, 0.5768], ["Be", 0.424, 0.4444, 0.3798], ["Be", 0.3896, 0.9565, 0.6041], ["Ga", 0.5488, 0.0738, 0.4316], ["O", 0.6048, 0.2296, 0.4258], ["O", 0.4925, 0.547, 0.117], ["O", 0.5563, 0.0489, 0.272], ["O", 0.7195, 0.5218, 0.05], ["O", 0.4752, 0.8633, 0.1415], ["O", 0.4474, 0.3836, 0.7318], ["Be", 0.5347, 0.6615, 0.7932], ["O", 0.8132, 0.4608, 0.83], ["O", 0.5799, 0.1376, 0.8901], ["O", 0.9814, 0.4895, 0.6398], ["O", 0.6364, 0.9794, 0.5248], ["Be", 0.7205, 0.7552, 0.2151], ["Be", 0.8136, 0.1097, 0.6727], ["Ga", 0.6827, 0.299, 0.5548], ["O", 0.8873, 0.089, 0.5557], ["O", 0.0727, 0.8593, 0.2724], ["Ga", 0.9635, 0.947, 0.5406], ["Be", 0.8948, 0.5614, 0.7531], ["Be", 0.1273, 0.4881, 0.6672], ["O", 0.5025, 0.9984, 0.7043], ["O", 0.9729, 0.6695, 0.7969], ["Be", 0.6285, 0.0447, 0.6509], ["O", 0.2951, 0.891, 0.3183], ["O", 0.9156, 0.9152, 0.1293], ["O", 0.4923, 0.6948, 0.9294], ["Be", 0.8321, 0.977, 0.8245], ["Be", 0.0556, 0.9328, 0.1494], ["O", 0.9904, 0.2984, 0.845], ["Be", 0.1964, 0.4516, 0.3098], ["Be", 0.3215, 0.3522, 0.7552], ["O", 0.0345, 0.2735, 0.572], ["Be", 0.1535, 0.8718, 0.7121], ["Be", 0.0437, 0.9536, 0.9325], ["Be", 0.4468, 0.588, 0.9988], ["O", 0.159, 0.9299, 0.8447], ["O", 0.8833, 0.1069, 0.7948], ["Be", 0.1099, 0.6597, 0.8135], ["Ga", 0.3051, 0.6756, 0.6345], ["O", 0.2426, 0.1346, 0.0399], ["O", 0.0946, 0.4806, 0.2297], ["O", 0.6817, 0.2314, 0.2036], ["Be", 0.9984, 0.5707, 0.2111], ["O", 0.2208, 0.7007, 0.3963], ["Be", 0.6434, 0.0278, 0.9294], ["Be", 0.8733, 0.0306, 0.1966], ["O", 0.0853, 0.0614, 0.1918], ["O", 0.0118, 0.2072, 0.3694], ["O", 0.2154, 0.1737, 0.5278], ["O", 0.4464, 0.6075, 0.6685], ["Be", 0.6001, 0.2919, 0.2979], ["O", 0.12, 0.876, 0.0433], ["O", 0.3437, 0.0965, 0.8342], ["Be", 0.2259, 0.5628, 0.9365], ["Be", 0.5731, 0.7079, 0.3566], ["Be", 0.1814, 0.0472, 0.5693], ["Be", 0.5288, 0.4282, 0.8286], ["Be", 0.1107, 0.2661, 0.4483], ["O", 0.7934, 0.602, 0.6546], ["Be", 0.6996, 0.5925, 0.5373], ["Be", 0.9427, 0.3684, 0.5898], ["O", 0.2807, 0.1427, 0.311], ["O", 0.7896, 0.2451, 0.9728], ["O", 0.198, 0.5632, 0.5676], ["O", 0.6385, 0.8343, 0.3103], ["Be", 0.6538, 0.2475, 0.9221], ["Be", 0.3048, 0.401, 0.0005], ["Be", 0.2625, 0.426, 0.5295], ["Be", 0.6245, 0.5566, 0.141], ["Be", 0.8658, 0.125, 0.9428], ["O", 0.9191, 0.882, 0.8872], ["Be", 0.2287, 0.0425, 0.7767], ["Be", 0.7107, 0.5081, 0.7213], ["O", 0.3548, 0.5147, 0.9379], ["O", 0.2735, 0.3104, 0.8821], ["Ga", 0.264, 0.2268, 0.1732], ["Be", 0.1882, 0.7883, 0.2902], ["O", 0.7197, 0.8034, 0.0799], ["O", 0.1078, 0.9824, 0.4731], ["O", 0.6858, 0.1726, 0.6586], ["O", 0.3279, 0.5029, 0.291], ["O", 0.8058, 0.5938, 0.4445], ["O", 0.1898, 0.3761, 0.4206], ["O", 0.6039, 0.3678, 0.9195], ["O", 0.8697, 0.5281, 0.227], ["Be", 0.955, 0.8014, 0.7796], ["O", 0.8304, 0.8552, 0.4882], ["Be", 0.1255, 0.6479, 0.4802], ["Be", 0.3157, 0.6393, 0.2887], ["Be", 0.4799, 0.4669, 0.6212], ["Be", 0.1381, 0.7274, 0.0879], ["O", 0.574, 0.7707, 0.7138], ["Be", 0.6924, 0.4802, 0.9199], ["O", 0.2539, 0.9668, 0.6539], ["O", 0.995, 0.6758, 0.4872], ["O", 0.1948, 0.7402, 0.7274], ["O", 0.3568, 0.3457, 0.1171], ["Be", 0.4302, 0.4443, 0.1885], ["O", 0.574, 0.917, 0.9025], ["Be", 0.8777, 0.7254, 0.4271], ["O", 0.8914, 0.1606, 0.1605], ["O", 0.0979, 0.2669, 0.1442], ["Ga", 0.1176, 0.3811, 0.8793], ["Be", 0.4741, 0.0825, 0.8158], ["Be", 0.7886, 0.2348, 0.1165], ["O", 0.1302, 0.14, 0.7407], ["O", 0.0134, 0.874, 0.6752], ["O", 0.1665, 0.4532, 0.0164], ["Be", 0.6838, 0.1028, 0.2567], ["O", 0.7817, 0.0138, 0.2936], ["Be", 0.008, 0.1931, 0.2334], ["O", 0.5972, 0.6757, 0.4924], ["O", 0.2181, 0.3649, 0.6617], ["Be", 0.3155, 0.1433, 0.444], ["Be", 0.8264, 0.8887, 0.0218], ["Be", 0.3712, 0.8088, 0.2152], ["Be", 0.0675, 0.4043, 0.1123], ["Be", 0.9562, 0.7934, 0.2118], ["Be", 0.0152, 0.1586, 0.8196], ["O", 0.39, 0.8046, 0.5521], ["O", 0.0189, 0.6874, 0.1466], ["O", 0.6106, 0.5454, 0.8128], ["Be", 0.1879, 0.8321, 0.936], ["Be", 0.906, 0.585, 0.5549], ["O", 0.8379, 0.3198, 0.5186], ["Be", 0.2922, 0.1787, 0.9243]]}, "structure_after_r2scan": {"lattice_angstrom": [[11.123, -0.014, -0.087], [-0.014, 11.482, 0.176], [-0.087, 0.176, 11.29]], "sites_fractional": [["Be", 0.7674, 0.8877, 0.3514], ["Be", 0.5188, 0.7239, 0.5963], ["O", 0.0186, 0.0885, 0.9587], ["O", 0.1789, 0.6899, 0.9491], ["O", 0.8459, 0.7703, 0.2955], ["O", 0.9315, 0.4116, 0.0462], ["Be", 0.5541, 0.9195, 0.2364], ["Be", 0.1482, 0.2373, 0.6412], ["O", 0.5225, 0.4008, 0.2927], ["Ga", 0.5622, 0.8078, 0.0145], ["Be", 0.8812, 0.3585, 0.9223], ["Be", 0.7821, 0.5789, 0.3143], ["O", 0.7334, 0.9471, 0.7155], ["Ga", 0.1785, 0.0039, 0.3202], ["Be", 0.1062, 0.1327, 0.0652], ["Be", 0.9277, 0.2088, 0.4828], ["O", 0.7739, 0.0132, 0.9651], ["O", 0.2581, 0.7228, 0.1798], ["Be", 0.3481, 0.7908, 0.4164], ["O", 0.403, 0.439, 0.5105], ["Be", 0.5879, 0.8919, 0.7634], ["O", 0.6342, 0.4525, 0.6043], ["O", 0.401, 0.0529, 0.4943], ["O", 0.1499, 0.5253, 0.8007], ["O", 0.6614, 0.6306, 0.2581], ["Be", 0.8387, 0.4892, 0.1056], ["O", 0.4321, 0.7204, 0.3245], ["Be", 0.7313, 0.9043, 0.5793], ["Be", 0.4295, 0.4468, 0.3807], ["Be", 0.3917, 0.9586, 0.6061], ["Ga", 0.5459, 0.0748, 0.4258], ["O", 0.5987, 0.23, 0.4243], ["O", 0.4882, 0.5545, 0.1179], ["O", 0.559, 0.049, 0.2673], ["O", 0.7154, 0.5217, 0.0543], ["O", 0.4738, 0.8659, 0.1379], ["O", 0.4482, 0.3854, 0.7334], ["Be", 0.5341, 0.6645, 0.7937], ["O", 0.8113, 0.4611, 0.8353], ["O", 0.5773, 0.1377, 0.8914], ["O", 0.9803, 0.4863, 0.6359], ["O", 0.638, 0.9847, 0.5231], ["Be", 0.7202, 0.7573, 0.2158], ["Be", 0.8193, 0.1257, 0.6677], ["Ga", 0.6757, 0.3018, 0.5534], ["O", 0.8856, 0.0913, 0.5531], ["O", 0.0741, 0.8562, 0.2732], ["Ga", 0.9612, 0.9507, 0.5378], ["Be", 0.8878, 0.5659, 0.7612], ["Be", 0.1255, 0.4881, 0.6657], ["O", 0.5032, 0.9995, 0.7014], ["O", 0.9692, 0.6716, 0.7976], ["Be", 0.6276, 0.0479, 0.6474], ["O", 0.2995, 0.8894, 0.3158], ["O", 0.9166, 0.9136, 0.128], ["O", 0.4878, 0.6987, 0.9264], ["Be", 0.8286, 0.9773, 0.823], ["Be", 0.059, 0.929, 0.1485], ["O", 0.9893, 0.2961, 0.849], ["Be", 0.1982, 0.4505, 0.308], ["Be", 0.3231, 0.3477, 0.7553], ["O", 0.0317, 0.2743, 0.5693], ["Be", 0.1528, 0.8718, 0.7113], ["Be", 0.0442, 0.9505, 0.9316], ["Be", 0.4442, 0.5916, 0.9962], ["O", 0.1591, 0.9257, 0.844], ["O", 0.8812, 0.1062, 0.7919], ["Be", 0.1086, 0.6592, 0.8103], ["Ga", 0.304, 0.677, 0.634], ["O", 0.2483, 0.1338, 0.0428], ["O", 0.0963, 0.4768, 0.2236], ["O", 0.6866, 0.2338, 0.2058], ["Be", 0.9988, 0.5674, 0.2104], ["O", 0.2228, 0.6991, 0.3964], ["Be", 0.6414, 0.0288, 0.9326], ["Be", 0.8778, 0.0276, 0.1934], ["O", 0.0875, 0.0564, 0.1904], ["O", 0.0102, 0.2102, 0.3663], ["O", 0.215, 0.1754, 0.5293], ["O", 0.447, 0.6087, 0.6684], ["Be", 0.6038, 0.2946, 0.2968], ["O", 0.1226, 0.8716, 0.0435], ["O", 0.3434, 0.0919, 0.836], ["Be", 0.2246, 0.5592, 0.9334], ["Be", 0.5745, 0.7091, 0.3577], ["Be", 0.1834, 0.0473, 0.5646], ["Be", 0.519, 0.4332, 0.8373], ["Be", 0.1106, 0.267, 0.447], ["O", 0.7905, 0.6025, 0.6588], ["Be", 0.6994, 0.5933, 0.5403], ["Be", 0.9405, 0.3698, 0.583], ["O", 0.2829, 0.1446, 0.3124], ["O", 0.7874, 0.2428, 0.9698], ["O", 0.1993, 0.562, 0.568], ["O", 0.6382, 0.836, 0.309], ["Be", 0.6475, 0.2481, 0.9234], ["Be", 0.3089, 0.3988, 0.9991], ["Be", 0.2631, 0.4276, 0.5301], ["Be", 0.6224, 0.5606, 0.1447], ["Be", 0.8638, 0.124, 0.9429], ["O", 0.9169, 0.8813, 0.8865], ["Be", 0.2276, 0.0405, 0.7769], ["Be", 0.707, 0.5068, 0.726], ["O", 0.3586, 0.5119, 0.9328], ["O", 0.2786, 0.307, 0.884], ["Ga", 0.2685, 0.2275, 0.1717], ["Be", 0.19, 0.7869, 0.2896], ["O", 0.7185, 0.8026, 0.0792], ["O", 0.1077, 0.9859, 0.4691], ["O", 0.686, 0.1732, 0.6572], ["O", 0.33, 0.504, 0.2909], ["O", 0.8061, 0.5935, 0.448], ["O", 0.19, 0.3774, 0.4214], ["O", 0.5976, 0.3676, 0.9271], ["O", 0.869, 0.5258, 0.2322], ["Be", 0.9504, 0.8029, 0.7795], ["O", 0.8273, 0.8557, 0.4904], ["Be", 0.1263, 0.6478, 0.4802], ["Be", 0.3181, 0.6389, 0.2893], ["Be", 0.4811, 0.4699, 0.6235], ["Be", 0.1379, 0.7243, 0.0888], ["O", 0.5766, 0.7716, 0.714], ["Be", 0.6881, 0.4789, 0.9258], ["O", 0.2529, 0.9678, 0.6545], ["O", 0.9959, 0.6793, 0.4924], ["O", 0.1924, 0.7406, 0.7243], ["O", 0.3615, 0.3483, 0.1194], ["Be", 0.431, 0.4486, 0.1894], ["O", 0.5722, 0.9207, 0.8988], ["Be", 0.8773, 0.7272, 0.4306], ["O", 0.8935, 0.1565, 0.1551], ["O", 0.1005, 0.2635, 0.1421], ["Ga", 0.1212, 0.3775, 0.8739], ["Be", 0.475, 0.0721, 0.8176], ["Be", 0.7913, 0.2361, 0.1142], ["O", 0.1296, 0.1406, 0.7434], ["O", 0.0103, 0.8771, 0.6752], ["O", 0.1671, 0.448, 0.0121], ["Be", 0.6885, 0.1038, 0.2552], ["O", 0.7868, 0.0125, 0.2924], ["Be", 0.0093, 0.1925, 0.2313], ["O", 0.5981, 0.6783, 0.4945], ["O", 0.2157, 0.3635, 0.664], ["Be", 0.3156, 0.1478, 0.4455], ["Be", 0.8253, 0.8874, 0.0222], ["Be", 0.3725, 0.8081, 0.2129], ["Be", 0.0674, 0.3999, 0.11], ["Be", 0.9577, 0.7912, 0.2141], ["Be", 0.0159, 0.158, 0.8222], ["O", 0.3907, 0.8056, 0.5512], ["O", 0.0175, 0.686, 0.1494], ["O", 0.6071, 0.5462, 0.8175], ["Be", 0.1886, 0.8273, 0.9362], ["Be", 0.9073, 0.5858, 0.5586], ["O", 0.8328, 0.3198, 0.5135], ["Be", 0.297, 0.1747, 0.9248]]}, "run_times": ["r²SCAN and HSE06 on the channel's crystal in our DFT code (4 atoms): 11 s on 16 vCPUs (Intel Xeon).", "melt, quench and vibrations of the glass with PET-MAD, 6 runs (156 atoms): 3,368 to 5,011 s each on 4 vCPUs (AMD EPYC).", "r²SCAN relaxation of the glass in our DFT code, 6 runs (156 atoms): 132 to 543 s each on 16 vCPUs (AMD EPYC, Intel Xeon).", "levels of the glass in our DFT code, once with HSE06 and twice with dielectric-dependent PBE0, 6 runs (156 atoms): 239 to 537 s each on 16 vCPUs (AMD EPYC, Intel Xeon).", "melt and quench of the insulator on the channel with PET-MAD, 10 runs (333 atoms): 905 to 2,586 s each on 16 vCPUs (AMD EPYC, Intel Xeon).", "r²SCAN relaxation of the stack in our DFT code, 10 runs (423 atoms): 280 to 641 s each on 16 vCPUs (AMD EPYC, Intel Xeon)."]}